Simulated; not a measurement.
{"formula": "CrRuRh4", "space_group": "C2/m", "property": "Mössbauer parameters", "of": {"nucleus": "99Ru"}, "method": {"name": "r²SCAN", "program": "dft", "known_error": "In our tests its isomer shifts missed 11 measured ones by 0.06 mm/s on average, of a range of 1.9."}, "notes": ["The parameters are for atoms at rest. Velocities are for the γ ray of 89.4 keV. The coupling is eQVzz, for the excited level's tabulated quadrupole moment Q of +231 mb (Stone, IAEA, INDC(NDS)-0833, 2021).", "The hyperfine field rests on the calculated magnetic order, leaves out its orbital and dipolar parts, which can be as large, and isn't given as a value. In our tests on two oxides, with parallel spins, it was 0.9 and 2.9 times the measured one.", "The isomer shift is against Ru metal, from the density at the nucleus by a straight line that is fitted to the measured shifts of 11 sites. Four of those are complex ions, which we calculated in salts of our own choice. We haven't compared this nucleus's calculated couplings with measured ones.", "The gradients are those of the magnetic state, whose order, uneven filling of the orbitals or slight distortion can give a site a gradient or an asymmetry that the structure's symmetry forbids.", "The remaining notes are on the crystal's structure and ground state.", "r²SCAN puts the magnetic metals Cr, Fe and Co too low in energy beside many of their compounds, so one that has been made can seem unstable, most of all where that element is among its competing phases.", "r²SCAN can give a metal moments that are too large, or that the real one lacks, and can choose the wrong order."], "structure": {"cell": {"a": 4.624, "b": 8.094, "c": 4.627, "beta": 109.34}, "sites": [["Cr", "2a", 0, 0, 0], ["Ru", "2d", 0, 0.5, 0.5], ["Rh", "4g", 0, 0.3371, 0], ["Rh", "4h", 0, 0.1654, 0.5]], "relaxed_in": "r²SCAN", "starting_structure": "a calculated one from the Alexandria database"}, "values": {"sites": {"Ru": {"isomer_shift_mm_per_s": -0.03, "quadrupole_coupling_mm_per_s": -0.18, "Vzz_1e21_V_per_m2": -2.35, "asymmetry": 0.07, "Vzz_axis": "at 44° to its shortest bond (to Rh)", "contact_hyperfine_field_T": null}}}, "ground_state": {"method": "r²SCAN", "program": "dft", "energy_above_hull_meV_per_atom": 58, "magnetic_order": "ferromagnetic"}, "notes_on_the_results": {"notes": ["At Ru the calculation gives a contact hyperfine field of +2.8 T, counted as positive along the crystal's net spin moment.", "By Löwdin's projections, Ru's d orbitals hold 7.20 electrons, and dxy + dx²−y² − (dxz + dyz)/2 − dz² is +0.04, with z along the axis of Vzz. These counts move charge from anions to cations, so they compare only between sites with like neighbours, and to about 0.03 electron. A positive imbalance makes Vzz more positive, but uneven p orbitals, which aren't counted, often outweigh it."]}, "run_times": {"this_property": ["r²SCAN single point with electric field gradients, 2 runs (6 atoms, spin-polarised): 56 s (2,304 k-points) and 76 s (4,500 k-points) on 16 vCPUs (AMD EPYC).", "r²SCAN single point (6 atoms, 972 k-points, spin-polarised): 19 s on 16 vCPUs (AMD EPYC).", "Together these used 40 vCPU-minutes."]}}